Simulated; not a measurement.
{"layers_of": "CN", "formula": "CN", "series": "Only the coverage changes.", "face": "RhAl(110)", "about": "Part of a network of reactions for the thermal atomic layer deposition of RhAl on itself. The slab was cut from the crystal at rev-vdW-DF2's lattice (a = 2.990 Å), and is 6.4 Å thick, with its lowest 50% of atoms held and Al and Rh outermost. In rev-vdW-DF2 it had the lowest surface energy of 8 endings of 5 low-index faces that aren't polar, each in its smallest cell, at chemical potentials midway between those of the film's equilibria with its two neighbouring solids. In rev-vdW-DF2's tests of this slab with Cl, CO and an adatom, a finer k-mesh than the energies' moved an energy of adsorption by up to 0.04 eV (2.3%), a wider cell (where the site was the same) by 0.009 eV (0.5%), and more held layers by 0.06 eV (3.7%), where the percentages are of those energies' mean size.", "method": "Plane-wave PAW DFT in our DFT code. rev-vdW-DF2 made the structures and vibrations, from starts that learned potentials proposed, and r²SCAN+rVV10, optB88-vdW and RPBE are single points on those structures. optB88-vdW is close kin to rev-vdW-DF2, so their agreement shows little. RPBE has no dispersion, so it binds large fragments too weakly, to the slab and to each other. A star marks what is adsorbed. Energies are electronic, with no zero-point energy unless they say so. PET-MAD ran with D3 dispersion. The slab is Al32Rh32, with its lowest 32 atoms held, in a cell of 1.01 nm² by 25 Å, with a dipole correction. Its k-mesh is 2×2 shifted for structures and 3×3 for energies, which are extrapolated from a Gaussian smearing of 0.2 eV. Each energy had a search for lower electronic states. rev-vdW-DF2's also tested for a magnet, and the other methods have spin only where it found one. Each layer is the lowest that was found with every copy whole and touching the slab, and with no atom of the slab over about 1.8 Å from its site. It has to repeat with the cell, so an order that doesn't fit is missed. Copies may not come within bonding distance, of about 1.25 single bonds, except by metal, Si or B atoms, or as bare P. Nothing here tests a layer against breaking up, or against a compound of the film.", "known_errors": ["Against 9 binding energies of H, O and small molecules on Ru, Rh and Ir, derived from measurements, the mean absolute error was 0.33 eV (29% of the mean size) in rev-vdW-DF2, 0.49 (43%) in r²SCAN+rVV10, 0.33 (29%) in optB88-vdW and 0.29 (25%) in RPBE. In rev-vdW-DF2, all of them were too strong. RPBE's error is mostly that of NH₃ and two alkanes, which it binds too weakly or not at all. In rev-vdW-DF2, 7 differences between them of over 0.2 eV (0.61 on average) were 25% off, and 100% had the right sign. So rev-vdW-DF2 missed our pass mark (0.2 eV and 25%, with differences under 50% off and 85% right in sign). Trends between faces are barely tested. No measured case had a halogen, a precursor or a large ligand, or was on Mo or a compound.", "Against the 7 densest layers seen in vacuum on Ru and Rh, the mean absolute error was 0.10 of a layer (17% of the mean size) in rev-vdW-DF2, 0.14 (23%) in r²SCAN+rVV10, 0.10 (17%) in optB88-vdW and 0.08 (14%) in RPBE. Ours end where one more molecule binds by under 30 kT, partly at assumed temperatures, and Cl's and Br's were 56% and 31% too dense in rev-vdW-DF2, though slow sticking may limit the measured ones. Against 2 measured falls of binding with coverage on Ru, the mean absolute error was 0.18 eV (41% of the mean size) in rev-vdW-DF2, 0.15 (34%) in r²SCAN+rVV10, 0.18 (40%) in optB88-vdW and 0.07 (16%) in RPBE. So rev-vdW-DF2 met our pass mark (20% in the layers, and 0.2 eV and 50% in the falls). No measured case was of a large ligand, or on Mo or a compound.", "For 42 random fragments and faces, a search twice as long from another seed differed by 0.010 eV a copy on average over 216 counts (4% of their mean change with coverage), and 0.24 at worst, where no atom of the slab had moved by over 0.8 Å. Where one had, it was 0.037 eV a copy on average over 69 counts (11% of their mean change with coverage), and 0.23 at worst.", "In 54 random cases with no spin in the narrower cells, VASP's r²SCAN+rVV10 gave the changes in a copy's mean energy with coverage within 0.011 eV of this program's on average (2.4% of their mean size), and 0.05 eV at worst."], "search": "At each count the learned potential PET-MAD began 48 to 112 relaxations, of ordered and random arrangements and of changes to the lowest. Another learned potential also ranked the lowest, with short anneals. DFT relaxed up to 4 of each count, and a lower one may exist.", "reaction": "CH4(g) + NH3(g) → CN* + 3.5 H2(g)", "how_to_read": "A further copy's energy is the mean for those added since the row before. Structures have z from the clean slab's highest atom. Only the last listed copy vibrates, with everything else still, and it needn't be a typical one.", "clean_face_in_rev-vdW-DF2": {"sides_Å": [[10.36, 0.0], [-3.45, 9.76]], "repeats_of_its_smallest_cell": 8, "work_function_eV": 5.05, "highest_atoms_Å": "Al 6.90 6.10 -2.19; Al 1.73 6.10 -2.19; Al 5.18 3.66 -2.19; Al 8.63 1.22 -2.19; Al 0.00 3.66 -2.19; Al 3.45 1.22 -2.19; Al 3.45 8.54 -2.19; Al -1.73 8.54 -2.19; Rh 4.32 6.10 -2.25; Rh -0.86 6.10 -2.25; Rh 2.59 3.66 -2.25; Rh 6.04 1.22 -2.25; Rh 7.77 3.66 -2.25; Rh 0.86 1.22 -2.25; Rh 0.86 8.54 -2.25; Rh 6.04 8.54 -2.25; Al 5.18 7.32 0.00; Al 0.00 7.32 0.00; Al 3.45 4.88 0.00; Al 6.91 2.44 0.00; Al -1.72 4.88 0.00; Al 1.73 2.44 0.00; Al 5.18 0.00 0.00; Al 0.00 0.00 0.00; Rh 6.04 4.88 -0.18; Rh 0.87 4.88 -0.19; Rh 4.32 2.44 -0.19; Rh 7.77 0.00 -0.19; Rh -0.86 2.44 -0.18; Rh 2.59 0.00 -0.19; Rh 2.59 7.32 -0.19; Rh -2.59 7.32 -0.19"}, "layers": [{"copies": 1, "per_nm²": 1.0, "each_further_copy_eV": {"rev-vdW-DF2": 2.22, "r²SCAN+rVV10": 2.41, "optB88-vdW": 2.15, "RPBE": 2.75, "range": "0.60 eV, 25% of their mean size (0.26 eV without RPBE)", "signs": "agree"}, "in_rev-vdW-DF2": {"copies_by_their_bonds": {"C to 1 Al and 2 Rh; N to 1 Al": 1}, "bonds_to_the_slab_Å": {"C–Al": "2.25", "C–Rh": "1.96 to 2.52", "N–Al": "2.17"}, "mean_bader_charge_e": -0.87, "work_function_eV": 5.27, "largest_move_of_a_slab_atom_Å": 0.18, "the_last_copy's_wavenumbers_cm-1": "89 193 254 330 438 1815", "structure_Å": "C 0.65 3.70 1.43; N 0.72 2.60 1.94"}}, {"copies": 3, "per_nm²": 3.0, "each_further_copy_eV": {"rev-vdW-DF2": 2.18, "r²SCAN+rVV10": 2.37, "optB88-vdW": 2.08, "RPBE": 2.7, "range": "0.62 eV, 27% of their mean size (0.29 eV without RPBE)", "signs": "agree"}, "mean_of_all_copies_eV": {"rev-vdW-DF2": 2.19, "r²SCAN+rVV10": 2.38, "optB88-vdW": 2.1, "RPBE": 2.71}, "in_rev-vdW-DF2": {"copies_by_their_bonds": {"C to 1 Al and 1 Rh; N to 1 Al": 3}, "bonds_to_the_slab_Å": {"C–Al": "2.23 to 2.24", "C–Rh": "1.96 to 1.97", "N–Al": "2.10 to 2.11"}, "to_the_nearest_other_copy_Å": "3.44 to 4.35", "mean_bader_charge_e": -0.84, "work_function_eV": 5.76, "largest_move_of_a_slab_atom_Å": 0.23, "the_last_copy's_wavenumbers_cm-1": "82 242 275 348 450 1864", "structure_Å": "C 7.02 5.20 1.54; N 8.06 5.35 2.11; C 9.43 1.28 1.40; N 9.59 0.20 1.91; C 2.55 1.11 1.46; N 2.35 2.17 1.98"}}, {"copies": 4, "per_nm²": 4.0, "each_further_copy_eV": {"rev-vdW-DF2": 2.23, "r²SCAN+rVV10": 2.41, "optB88-vdW": 2.12, "RPBE": 2.66, "range": "0.54 eV, 23% of their mean size (0.29 eV without RPBE)", "signs": "agree"}, "mean_of_all_copies_eV": {"rev-vdW-DF2": 2.2, "r²SCAN+rVV10": 2.39, "optB88-vdW": 2.11, "RPBE": 2.7}, "in_rev-vdW-DF2": {"copies_by_their_bonds": {"C to 1 Al and 1 Rh; N to 1 Al": 4}, "bonds_to_the_slab_Å": {"C–Al": "2.22", "C–Rh": "1.97", "N–Al": "2.11"}, "to_the_nearest_other_copy_Å": "4.37 to 4.38", "mean_bader_charge_e": -0.83, "work_function_eV": 6.09, "largest_move_of_a_slab_atom_Å": 0.2, "the_last_copy's_wavenumbers_cm-1": "67 229 269 344 447 1875", "structure_Å": "C 1.85 5.30 1.50; N 2.90 5.49 2.06; C 7.71 6.25 1.50; N 7.87 5.20 2.06; C 4.26 1.37 1.50; N 4.42 0.32 2.06; C 8.76 0.41 1.50; N 9.80 0.61 2.06"}}, {"copies": 6, "per_nm²": 5.9, "each_further_copy_eV": {"rev-vdW-DF2": 2.66, "r²SCAN+rVV10": 2.95, "optB88-vdW": 2.53, "RPBE": 3.28, "range": "0.75 eV, 26% of their mean size (0.42 eV without RPBE)", "signs": "agree"}, "mean_of_all_copies_eV": {"rev-vdW-DF2": 2.35, "r²SCAN+rVV10": 2.58, "optB88-vdW": 2.25, "RPBE": 2.89}, "in_rev-vdW-DF2": {"copies_by_their_bonds": {"C to 1 Al and 1 Rh; N to 1 Al": 5, "C to 1 Al and 2 Rh; N to 1 Al and 2 Rh": 1}, "bonds_to_the_slab_Å": {"C–Al": "2.06 to 2.21", "C–Rh": "1.98 to 2.29", "N–Al": "2.08 to 2.15", "N–Rh": "2.43 to 2.44"}, "to_the_nearest_other_copy_Å": "3.11 to 3.47", "mean_bader_charge_e": -0.83, "work_function_eV": 6.5, "largest_move_of_a_slab_atom_Å": 0.25, "the_last_copy_is_bonded": "C to 1 Al and 1 Rh; N to 1 Al", "the_last_copy's_wavenumbers_cm-1": "115 225 302 339 446 1939", "structure_Å": "C 8.69 0.07 1.60; N 9.69 0.14 2.24; C 6.35 3.98 1.53; N 6.68 3.00 2.11; C 3.57 0.33 1.51; N 4.61 0.43 2.09; C -1.66 7.19 1.54; N -0.64 7.15 2.15; C -0.54 4.04 1.33; N 0.45 3.35 1.55; C 2.80 6.41 1.57; N 3.08 5.43 2.19"}}, {"copies": 8, "per_nm²": 7.9, "each_further_copy_eV": {"rev-vdW-DF2": 3.13, "r²SCAN+rVV10": 3.46, "optB88-vdW": 3.0, "RPBE": 3.77, "range": "0.77 eV, 23% of their mean size (0.46 eV without RPBE)", "signs": "agree"}, "mean_of_all_copies_eV": {"rev-vdW-DF2": 2.55, "r²SCAN+rVV10": 2.8, "optB88-vdW": 2.44, "RPBE": 3.11}, "in_rev-vdW-DF2": {"copies_by_their_bonds": {"C to 1 Al and 1 Rh; N to 1 Al": 8}, "bonds_to_the_slab_Å": {"C–Al": "2.21", "C–Rh": "1.99", "N–Al": "2.12"}, "to_the_nearest_other_copy_Å": "3.13", "mean_bader_charge_e": -0.75, "work_function_eV": 6.98, "largest_move_of_a_slab_atom_Å": 0.2, "the_last_copy's_wavenumbers_cm-1": "157 224 298 328 431 1956", "structure_Å": "C 2.32 0.92 1.53; N 1.99 1.87 2.16; C 8.72 0.05 1.53; N 9.73 0.06 2.16; C 2.32 8.24 1.53; N 1.99 9.20 2.16; C 5.27 2.49 1.53; N 6.28 2.50 2.16; C 1.82 4.93 1.53; N 2.83 4.94 2.16; C -1.13 3.36 1.53; N -1.46 4.31 2.16; C 5.77 5.80 1.53; N 5.44 6.76 2.16; C -1.63 7.37 1.53; N -0.62 7.38 2.16"}}, {"copies": 10, "per_nm²": 9.9, "mean_of_all_copies_eV": {"rev-vdW-DF2": 2.98, "r²SCAN+rVV10": 3.27, "optB88-vdW": 2.84, "RPBE": 3.53}, "in_rev-vdW-DF2": {"copies_by_their_bonds": {"C to 1 Al and 1 Rh": 2, "C to 2 Al and 1 Rh; N to 1 Al": 2, "C to 1 Al and 1 Rh; N to 1 Al": 2, "C to 1 Al": 2, "C to 1 Al and 2 Rh; N to 1 Al and 1 Rh": 1, "C to 2 Al and 2 Rh; N to 1 Al and 1 Rh": 1}, "bonds_to_the_slab_Å": {"C–Al": "1.92 to 2.55", "C–Rh": "1.91 to 2.35", "N–Al": "1.88 to 2.32", "N–Rh": "2.30 to 2.40"}, "to_the_nearest_other_copy_Å": "2.82 to 3.03", "mean_bader_charge_e": -0.75, "work_function_eV": 8.56, "largest_move_of_a_slab_atom_Å": 1.18, "the_last_copy_is_bonded": "C to 2 Al and 2 Rh; N to 1 Al and 1 Rh", "the_last_copy's_wavenumbers_cm-1": "239 300 324 443 516 1756", "structure_Å": "C 4.31 2.99 1.72; N 4.23 3.44 2.80; C -0.17 2.86 1.19; N 0.99 3.08 1.49; C 5.89 5.74 1.38; N 5.49 6.73 1.91; C 2.46 8.54 1.63; N 2.03 9.35 2.38; C -1.54 7.38 1.51; N -0.48 7.46 2.04; C 8.59 4.90 3.07; N 8.69 4.94 4.23; C 2.45 0.53 1.67; N 2.37 0.78 2.82; C 7.12 2.06 3.02; N 7.46 1.74 4.09; C 5.31 9.85 1.42; N 6.36 9.78 1.97; C 1.72 5.72 0.84; N 2.85 5.64 1.30"}}, {"copies": 12, "per_nm²": 11.9, "mean_of_all_copies_eV": {"rev-vdW-DF2": 3.17, "r²SCAN+rVV10": 3.45, "optB88-vdW": 3.08, "RPBE": 3.78}, "in_rev-vdW-DF2": {"copies_by_their_bonds": {"C to 2 Al and 1 Rh": 8, "C to 2 Al and 2 Rh": 3, "C to 1 Al and 2 Rh; N to 1 Al and 2 Rh": 1}, "bonds_to_the_slab_Å": {"C–Al": "1.94 to 2.52", "C–Rh": "2.02 to 2.42", "N–Al": "1.89", "N–Rh": "2.35"}, "to_the_nearest_other_copy_Å": "2.49 to 2.93", "mean_bader_charge_e": -0.7, "work_function_eV": 8.29, "largest_move_of_a_slab_atom_Å": 0.34, "the_last_copy_is_bonded": "C to 1 Al and 2 Rh; N to 1 Al and 2 Rh", "the_last_copy's_wavenumbers_cm-1": "308 337 347 370 484 1839", "structure_Å": "C 1.66 6.03 1.46; N 1.70 6.07 2.64; C 8.68 1.32 1.48; N 8.65 1.26 2.65; C 3.35 3.17 1.52; N 2.99 3.43 2.61; C 1.58 0.67 1.52; N 1.22 0.93 2.61; C 5.01 5.63 1.50; N 4.65 5.89 2.59; C -1.58 6.64 1.52; N -1.21 6.36 2.60; C 7.02 4.15 1.52; N 7.40 3.90 2.60; C 3.45 8.54 1.37; N 3.46 8.55 2.55; C 0.19 9.04 1.49; N 0.55 8.79 2.58; C 5.35 1.69 1.49; N 5.71 1.43 2.58; C 6.72 8.04 1.50; N 6.35 8.30 2.59; C -0.45 3.98 0.96; N 0.53 3.29 1.08"}}, {"copies": 13, "per_nm²": 12.9, "each_further_copy_eV": {"rev-vdW-DF2": 7.01, "r²SCAN+rVV10": 7.62, "optB88-vdW": 6.86, "RPBE": 7.75, "range": "0.89 eV, 12% of their mean size (0.76 eV without RPBE)", "signs": "agree"}, "mean_of_all_copies_eV": {"rev-vdW-DF2": 3.47, "r²SCAN+rVV10": 3.77, "optB88-vdW": 3.37, "RPBE": 4.08}, "in_rev-vdW-DF2": {"copies_by_their_bonds": {"C to 2 Al and 1 Rh": 7, "C to 1 Al and 1 Rh": 3, "C to 1 Al and 2 Rh": 2, "C to 1 Rh": 1}, "bonds_to_the_slab_Å": {"C–Al": "2.01 to 2.51", "C–Rh": "1.97 to 2.26"}, "to_the_nearest_other_copy_Å": "2.35 to 2.64", "mean_bader_charge_e": -0.62, "work_function_eV": 8.63, "largest_move_of_a_slab_atom_Å": 0.32, "the_last_copy_is_bonded": "C to 2 Al and 1 Rh", "the_last_copy's_wavenumbers_cm-1": "147 215 333 343 369 2017", "structure_Å": "C -1.61 7.81 1.55; N -1.42 8.03 2.69; C 4.31 1.58 1.72; N 4.19 1.32 2.86; C -0.36 5.32 1.49; N -0.96 5.30 2.50; C 6.92 0.60 1.58; N 6.80 0.66 2.75; C 1.66 4.12 1.57; N 1.86 3.78 2.68; C 1.75 0.71 1.41; N 1.46 1.06 2.49; C 5.52 9.21 1.43; N 6.12 9.15 2.44; C 4.49 4.07 1.28; N 4.44 4.31 2.44; C 6.53 6.51 1.32; N 6.54 6.37 2.49; C -0.84 2.36 1.66; N -0.84 2.33 2.83; C 7.02 3.88 1.46; N 7.14 3.46 2.56; C 3.58 6.93 1.58; N 3.84 6.94 2.72; C 1.45 8.03 1.48; N 1.18 8.28 2.61"}}, {"copies": 14, "per_nm²": 13.8, "each_further_copy_eV": {"rev-vdW-DF2": 5.73, "r²SCAN+rVV10": 6.08, "optB88-vdW": 5.72, "RPBE": 6.72, "range": "1.00 eV, 16% of their mean size (0.36 eV without RPBE)", "signs": "agree"}, "mean_of_all_copies_eV": {"rev-vdW-DF2": 3.63, "r²SCAN+rVV10": 3.94, "optB88-vdW": 3.54, "RPBE": 4.27}, "in_rev-vdW-DF2": {"copies_by_their_bonds": {"C to 1 Al and 1 Rh": 6, "C to 2 Al and 1 Rh": 6, "C to 1 Rh": 2}, "bonds_to_the_slab_Å": {"C–Al": "2.06 to 2.55", "C–Rh": "1.98 to 2.02"}, "to_the_nearest_other_copy_Å": "2.23 to 2.75", "mean_bader_charge_e": -0.58, "work_function_eV": 8.82, "largest_move_of_a_slab_atom_Å": 0.16, "the_last_copy_is_bonded": "C to 2 Al and 1 Rh", "the_last_copy's_wavenumbers_cm-1": "178 283 332 370 468 2073", "structure_Å": "C 9.50 2.44 1.68; N 9.50 2.44 2.85; C 3.66 7.65 1.66; N 3.90 7.94 2.77; C 6.70 6.99 1.66; N 6.46 6.70 2.77; C 6.90 0.82 1.46; N 6.76 1.12 2.59; C 1.72 0.82 1.46; N 1.58 1.12 2.59; C -1.52 7.65 1.66; N -1.28 7.94 2.77; C 4.78 5.14 1.41; N 4.13 5.17 2.40; C 6.91 4.06 1.46; N 7.06 3.75 2.59; C 1.73 4.06 1.46; N 1.88 3.75 2.59; C 0.40 9.50 1.41; N 1.05 9.47 2.39; C -0.40 5.14 1.41; N -1.05 5.17 2.40; C 4.32 2.44 1.68; N 4.32 2.44 2.85; C 1.52 6.99 1.66; N 1.28 6.70 2.77; C 5.58 9.50 1.41; N 6.23 9.47 2.39"}}, {"copies": 16, "per_nm²": 15.8, "each_further_copy_eV": {"rev-vdW-DF2": 7.28, "r²SCAN+rVV10": 7.81, "optB88-vdW": 7.25, "RPBE": 8.41, "range": "1.16 eV, 15% of their mean size (0.56 eV without RPBE)", "signs": "agree"}, "mean_of_all_copies_eV": {"rev-vdW-DF2": 4.09, "r²SCAN+rVV10": 4.42, "optB88-vdW": 4.0, "RPBE": 4.79}, "in_rev-vdW-DF2": {"copies_by_their_bonds": {"C to 1 Al and 1 Rh": 16}, "bonds_to_the_slab_Å": {"C–Al": "2.10", "C–Rh": "2.01"}, "to_the_nearest_other_copy_Å": "2.26", "mean_bader_charge_e": -0.55, "work_function_eV": 8.85, "largest_move_of_a_slab_atom_Å": 0.07, "the_last_copy's_wavenumbers_cm-1": "211 279 325 371 441 2070", "structure_Å": "C -0.39 1.42 1.50; N -0.45 1.17 2.65; C 6.52 3.86 1.50; N 6.45 3.61 2.65; C 1.34 3.86 1.50; N 1.28 3.61 2.65; C -2.11 6.30 1.50; N -2.18 6.05 2.65; C 0.39 5.91 1.51; N 0.45 6.16 2.65; C 7.29 1.02 1.51; N 7.36 1.27 2.65; C 2.11 1.02 1.51; N 2.18 1.27 2.65; C 5.57 5.91 1.51; N 5.63 6.15 2.65; C 4.79 8.74 1.50; N 4.73 8.49 2.65; C 4.79 1.42 1.50; N 4.73 1.17 2.65; C 3.84 3.47 1.51; N 3.90 3.71 2.65; C 7.29 8.35 1.51; N 7.36 8.60 2.65; C 2.11 8.35 1.51; N 2.18 8.60 2.65; C -0.39 8.74 1.50; N -0.45 8.49 2.65; C 3.07 6.30 1.50; N 3.00 6.05 2.65; C -1.34 3.47 1.51; N -1.27 3.71 2.65"}}], "denser_layers": "The search stopped once further copies bound over 3.5 eV more weakly than a lone one on PET-MAD. ", "unevenness": "In rev-vdW-DF2 these counts lie above patches of a thinner and a denser layer: 10 (0.55 eV a cell), 13 (0.64 eV a cell). Either the copies gather into islands, or the denser layer rebuilds the face, or the cell or the search missed a lower arrangement.", "lower_structures": ["In rev-vdW-DF2, with 13 in the cell, a start in which two copies came within bonding distance ended 3.13 eV a cell lower, so that layer is at best metastable."], "whether_the_methods_agree_on_further_copies": {"margin_eV": 0.05, "on_each_member's_sign": {"agree": 8, "disagree": 0}, "on_each_pair's_order": {"agree": 25, "disagree": 0, "too_close_to_tell": 3}}, "doubts": ["Some of these results are doubtful; see the notes after them."], "notes_on_the_results": {"doubts": ["With 10 in the cell, atoms of the slab move by up to 1.2 Å, which the listed structures don't show. So those energies include a lifting of atoms or a rebuilding of the face, which wasn't searched for itself. They can lie several eV a cell above the lowest, so no further copy's energy is listed between such a row and the next."]}, "run_times": ["a search for a fragment's layers with the learned potential PET-MAD (96 atoms): 5,330 s on 16 vCPUs (AMD EPYC).", "anneals by molecular dynamics, and relaxations with a learned potential, and not DFT, 10 runs (66 to 96 atoms): 78 to 141 s each on one shared H100.", "relaxations with a learned potential, and not DFT, 10 runs (66 to 96 atoms): 1 to 8 s each on one shared H100.", "rev-vdW-DF2 relaxation of a slab in our DFT code, 37 runs (64 to 96 atoms): 21 to 231 s each on 16 vCPUs (AMD EPYC).", "rev-vdW-DF2 single point on a slab in our DFT code, with a search for lower electronic states, 12 runs (64 to 96 atoms): 12 to 493 s each on 16 vCPUs (AMD EPYC).", "r²SCAN+rVV10 single point on a slab in our DFT code, with a search for lower electronic states, 11 runs (64 to 96 atoms): 72 to 176 s each on 16 vCPUs (AMD EPYC).", "optB88-vdW single point on a slab in our DFT code, with a search for lower electronic states, 11 runs (64 to 96 atoms): 21 to 70 s each on 16 vCPUs (AMD EPYC).", "RPBE single point on a slab in our DFT code, with a search for lower electronic states, 11 runs (64 to 96 atoms): 18 to 56 s each on 16 vCPUs (AMD EPYC).", "rev-vdW-DF2 force constants of an adsorbate by finite differences in our DFT code, 10 runs (66 to 96 atoms): 162 to 264 s each on 16 vCPUs (AMD EPYC)."]}